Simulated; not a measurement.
{"series": "Responses to fields and strains: Al0.75Sc0.25N with n B on cation sites, in a cell of 48 formula units, as a film at -3% strain", "what_changes": "the number n", "about": "These values are gathered from the members' own records, and the series may have further members that aren't given here. A pair of members is compared in the methods that have both. The methods disagree on it if two put it in opposite orders, each by more than any stated margin, and it's otherwise too close to tell if one is within that margin. Signs are counted likewise. A percentage is null where the mean size is within the margin. Agreement between methods doesn't show that they're right.", "quantities": [{"quantity": "the wurtzite phase's static permittivity along c", "methods_and_checks": ["DFT, for one domain at 0 K, from structures that the learned potential PET-MAD proposed. Each functional has its own relaxations. Against measurements, the static permittivity of stress-free cells in r²SCAN+rVV10 had errors of −35 to +15% (9 values) in AlN and its alloys."], "members": [{"member": "n = 0 (Al36Sc12N48)", "r²SCAN+rVV10": 10.58, "r²SCAN": 10.62, "PBEsol": 11.24, "LDA": 11.02}, {"member": "n = 4 (Al32Sc12B4N48)", "r²SCAN+rVV10": 11.08, "r²SCAN": 11.11, "PBEsol": 11.86, "LDA": 11.68}], "agreement": {"margin": 0.05, "all methods": {"on_each_member's_sign": {"agree": 2, "disagree": 0}, "on_each_pair's_order": {"agree": 1, "disagree": 0}}, "r²SCAN against r²SCAN+rVV10": {"on_each_member's_sign": {"agree": 2, "disagree": 0}, "on_each_pair's_order": {"agree": 1, "disagree": 0}, "mean_difference": 0.035, "mean_absolute_difference_as_percent_of_the_mean_size": 0.3, "mean_absolute_difference_in_changes_between_members_as_percent_of_their_mean_size": 2.0}, "PBEsol against r²SCAN+rVV10": {"on_each_member's_sign": {"agree": 2, "disagree": 0}, "on_each_pair's_order": {"agree": 1, "disagree": 0}, "mean_difference": 0.72, "mean_absolute_difference_as_percent_of_the_mean_size": 6.6, "mean_absolute_difference_in_changes_between_members_as_percent_of_their_mean_size": 24.0}, "LDA against r²SCAN+rVV10": {"on_each_member's_sign": {"agree": 2, "disagree": 0}, "on_each_pair's_order": {"agree": 1, "disagree": 0}, "mean_difference": 0.52, "mean_absolute_difference_as_percent_of_the_mean_size": 4.8, "mean_absolute_difference_in_changes_between_members_as_percent_of_their_mean_size": 32.0}}}, {"quantity": "the wurtzite phase's e33, in C/m²", "methods_and_checks": ["DFT, for one domain at 0 K, from structures that the learned potential PET-MAD proposed. Each functional has its own relaxations. Against measurements, the constants e of stress-free cells in r²SCAN+rVV10 had errors of −13 to +24% (14 values) in AlN and its alloys."], "members": [{"member": "n = 0 (Al36Sc12N48)", "r²SCAN+rVV10": 1.38, "r²SCAN": 1.32, "PBEsol": 1.43, "LDA": 1.53}, {"member": "n = 4 (Al32Sc12B4N48)", "r²SCAN+rVV10": 1.48, "r²SCAN": 1.4, "PBEsol": 1.6, "LDA": 1.75}], "agreement": {"margin": 0.015, "all methods": {"on_each_member's_sign": {"agree": 2, "disagree": 0}, "on_each_pair's_order": {"agree": 1, "disagree": 0}}, "r²SCAN against r²SCAN+rVV10": {"on_each_member's_sign": {"agree": 2, "disagree": 0}, "on_each_pair's_order": {"agree": 1, "disagree": 0}, "mean_difference": -0.07, "mean_absolute_difference_as_percent_of_the_mean_size": 4.9, "mean_absolute_difference_in_changes_between_members_as_percent_of_their_mean_size": 20.0}, "PBEsol against r²SCAN+rVV10": {"on_each_member's_sign": {"agree": 2, "disagree": 0}, "on_each_pair's_order": {"agree": 1, "disagree": 0}, "mean_difference": 0.085, "mean_absolute_difference_as_percent_of_the_mean_size": 5.9, "mean_absolute_difference_in_changes_between_members_as_percent_of_their_mean_size": 70.0}, "LDA against r²SCAN+rVV10": {"on_each_member's_sign": {"agree": 2, "disagree": 0}, "on_each_pair's_order": {"agree": 1, "disagree": 0}, "mean_difference": 0.21, "mean_absolute_difference_as_percent_of_the_mean_size": 14.7, "mean_absolute_difference_in_changes_between_members_as_percent_of_their_mean_size": 120.0}}}, {"quantity": "the wurtzite phase's d33 with its plane clamped, in pm/V", "methods_and_checks": ["DFT, for one domain at 0 K, from structures that the learned potential PET-MAD proposed. Each functional has its own relaxations. Against measurements, the constants d of stress-free cells in r²SCAN+rVV10 had errors of −22 to +28% (9 values) in AlN and its alloys."], "members": [{"member": "n = 0 (Al36Sc12N48)", "r²SCAN+rVV10": 4.19, "r²SCAN": 4.01, "PBEsol": 4.68, "LDA": 4.83}, {"member": "n = 4 (Al32Sc12B4N48)", "r²SCAN+rVV10": 4.66, "r²SCAN": 4.38, "PBEsol": 5.52, "LDA": 5.9}], "agreement": {"margin": 0.05, "all methods": {"on_each_member's_sign": {"agree": 2, "disagree": 0}, "on_each_pair's_order": {"agree": 1, "disagree": 0}}, "r²SCAN against r²SCAN+rVV10": {"on_each_member's_sign": {"agree": 2, "disagree": 0}, "on_each_pair's_order": {"agree": 1, "disagree": 0}, "mean_difference": -0.23, "mean_absolute_difference_as_percent_of_the_mean_size": 5.2, "mean_absolute_difference_in_changes_between_members_as_percent_of_their_mean_size": 21.3}, "PBEsol against r²SCAN+rVV10": {"on_each_member's_sign": {"agree": 2, "disagree": 0}, "on_each_pair's_order": {"agree": 1, "disagree": 0}, "mean_difference": 0.675, "mean_absolute_difference_as_percent_of_the_mean_size": 15.3, "mean_absolute_difference_in_changes_between_members_as_percent_of_their_mean_size": 78.7}, "LDA against r²SCAN+rVV10": {"on_each_member's_sign": {"agree": 2, "disagree": 0}, "on_each_pair's_order": {"agree": 1, "disagree": 0}, "mean_difference": 0.94, "mean_absolute_difference_as_percent_of_the_mean_size": 21.2, "mean_absolute_difference_in_changes_between_members_as_percent_of_their_mean_size": 127.7}}}, {"quantity": "the wurtzite phase's thickness coupling kt², in %", "methods_and_checks": ["DFT, for one domain at 0 K, from structures that the learned potential PET-MAD proposed. Each functional has its own relaxations. Against measurements, the coupling of stress-free cells in r²SCAN+rVV10 had errors of −4 to +94% (7 values) in AlN and its alloys."], "members": [{"member": "n = 0 (Al36Sc12N48)", "r²SCAN+rVV10": 5.8, "r²SCAN": 5.3, "PBEsol": 6.3, "LDA": 7.0}, {"member": "n = 4 (Al32Sc12B4N48)", "r²SCAN+rVV10": 6.6, "r²SCAN": 5.9, "PBEsol": 7.8, "LDA": 9.1}], "agreement": {"margin": 0.15, "all methods": {"on_each_member's_sign": {"agree": 2, "disagree": 0}, "on_each_pair's_order": {"agree": 1, "disagree": 0}}, "r²SCAN against r²SCAN+rVV10": {"on_each_member's_sign": {"agree": 2, "disagree": 0}, "on_each_pair's_order": {"agree": 1, "disagree": 0}, "mean_difference": -0.6, "mean_absolute_difference_as_percent_of_the_mean_size": 9.7, "mean_absolute_difference_in_changes_between_members_as_percent_of_their_mean_size": 25.0}, "PBEsol against r²SCAN+rVV10": {"on_each_member's_sign": {"agree": 2, "disagree": 0}, "on_each_pair's_order": {"agree": 1, "disagree": 0}, "mean_difference": 0.85, "mean_absolute_difference_as_percent_of_the_mean_size": 13.7, "mean_absolute_difference_in_changes_between_members_as_percent_of_their_mean_size": 87.5}, "LDA against r²SCAN+rVV10": {"on_each_member's_sign": {"agree": 2, "disagree": 0}, "on_each_pair's_order": {"agree": 1, "disagree": 0}, "mean_difference": 1.85, "mean_absolute_difference_as_percent_of_the_mean_size": 29.8, "mean_absolute_difference_in_changes_between_members_as_percent_of_their_mean_size": 162.5}}}, {"quantity": "the wurtzite phase's C33, in GPa", "methods_and_checks": ["DFT, for one domain at 0 K, from structures that the learned potential PET-MAD proposed. Each functional has its own relaxations. Against measurements, the stiffness of stress-free cells in r²SCAN+rVV10 had errors of −16 to +14% (19 values) in AlN and its alloys."], "members": [{"member": "n = 0 (Al36Sc12N48)", "r²SCAN+rVV10": 330.0, "r²SCAN": 331.0, "PBEsol": 306.0, "LDA": 317.0}, {"member": "n = 4 (Al32Sc12B4N48)", "r²SCAN+rVV10": 318.0, "r²SCAN": 320.0, "PBEsol": 291.0, "LDA": 297.0}], "agreement": {"margin": 1.5, "all methods": {"on_each_member's_sign": {"agree": 2, "disagree": 0}, "on_each_pair's_order": {"agree": 1, "disagree": 0}}, "r²SCAN against r²SCAN+rVV10": {"on_each_member's_sign": {"agree": 2, "disagree": 0}, "on_each_pair's_order": {"agree": 1, "disagree": 0}, "mean_difference": 1.5, "mean_absolute_difference_as_percent_of_the_mean_size": 0.5, "mean_absolute_difference_in_changes_between_members_as_percent_of_their_mean_size": 8.3}, "PBEsol against r²SCAN+rVV10": {"on_each_member's_sign": {"agree": 2, "disagree": 0}, "on_each_pair's_order": {"agree": 1, "disagree": 0}, "mean_difference": -25.5, "mean_absolute_difference_as_percent_of_the_mean_size": 7.9, "mean_absolute_difference_in_changes_between_members_as_percent_of_their_mean_size": 25.0}, "LDA against r²SCAN+rVV10": {"on_each_member's_sign": {"agree": 2, "disagree": 0}, "on_each_pair's_order": {"agree": 1, "disagree": 0}, "mean_difference": -17.0, "mean_absolute_difference_as_percent_of_the_mean_size": 5.2, "mean_absolute_difference_in_changes_between_members_as_percent_of_their_mean_size": 66.7}}}]}